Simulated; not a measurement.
{"formula": "Zr2Sn", "space_group": "Pnma", "property": "surface energy and work function", "of": {"face": "(0 0 1)", "termination": "Zr, with Sn at 0.58 Å beneath it as cut"}, "method": {"name": "r²SCAN on a slab", "program": "dft", "known_error": "In our r²SCAN tests, work functions were 0.2 eV too low on average and up to 0.7 (37 faces of 16 crystals), and five elements' mean surface energies within 21% of measurement; compounds' are untested."}, "notes": ["The surface stress is rough: in our test on one face of a metal, it went from 0.8 to 1.9 N/m with the mesh and the thickness.", "The cut breaks 27.5 Zr–Zr (3.15 to 3.79 Å) and 20.6 Zr–Sn (3.05 to 3.16 Å) bonds per nm², for the two new faces together.", "The slab is bare and stoichiometric. A learned potential (PET-OMat) chose its cut and starting positions, from which r²SCAN relaxed it. A reconstruction may have been missed, and no other thickness was tried.", "The values leave out spin–orbit coupling."], "structure": {"cell": {"a": 5.998, "b": 4.844, "c": 9.225}, "sites": [["Zr", "4c", 0.1105, 0.25, 0.1963], ["Zr", "4c", 0.1506, 0.25, 0.5363], ["Sn", "4c", 0.1733, 0.25, 0.8662]], "relaxed_in": "r²SCAN", "starting_structure": "a calculated one from the Alexandria database", "slab": {"atoms": 24, "thickness_A": 18.4, "surface_cell": {"a": 4.84, "b": 6.0, "gamma": 90.0}}}, "values": {"surface_energy_J_per_m2": 1.77, "work_function_eV": 3.25, "tensile_surface_stress_averaged_over_directions_N_per_m": 1.4, "outer_atoms_move_out_from_slab_middle_A": {"Zr": -0.29}}, "ground_state": {"method": "r²SCAN", "program": "dft", "energy_above_hull_meV_per_atom": 35, "magnetic_order": "none"}, "notes_on_the_results": {"notes": ["Another cut of this face gives 1.84 J/m²."]}, "run_times": {"this_property": ["The learned potential PET-OMat, first guess at the structure, which DFT may not use (12 atoms): 8 s on 4 vCPUs (AMD EPYC).", "The learned potential PET-OMat, screening and relaxations of candidate slabs, 3 runs (at most 112 atoms): from 32 s (1 face) to 4.1 min (15 faces) on 16 vCPUs (AMD EPYC), summing to 5.4 min.", "r²SCAN relaxation in a fixed cell, 4 runs (cell with vacuum, 6 steps): from 42 s (24 atoms, 56 k-points) to 88 s (24 atoms, 32 k-points) on 16 vCPUs, summing to 4.2 min.", "r²SCAN single point, 7 runs: from 13 s (12 atoms, 792 k-points) to 2.4 min (48 atoms, 30 k-points, cell with vacuum) on 16 vCPUs, summing to 6.7 min.", "Together these used 4.3 vCPU-hours.", "These runs were for 4 cuts of its faces together."]}}